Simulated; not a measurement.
{"formula": "Au2(SeO3)2(SeO4)", "space_group": "Cmc2_1", "property": "one free layer's structure and bands, and the energy to peel it off the crystal", "method": {"name": "r²SCAN+rVV10", "program": "dft", "known_error": "In our tests its exfoliation energies lay within the wide scatter of measurements for three crystals and 35% under the one measurement for a fourth, the gaps of 11 monolayers were on average a fifth narrower than tunnelling spectra give on a substrate (which itself narrows them), and the ionisation energies of three dichalcogenides were within 0.15 eV of the usual values on a substrate, so that with the narrow gaps their affinities came out 0.4 to 0.6 eV too large, while wide-gap BN's ionisation energy was 1.5 eV too small."}, "notes": ["Energies are for each Å² that the layer has in the crystal.", "A layer's two faces differ, and the crystal's layers all point one way, so the free layer's energy includes that of the field across it, which the crystal lacks.", "Here k is in the reciprocal vectors of the layer's cell.", "The layer is polar, so its ionisation energies and affinities are for its lower face and then its upper one, by the heights in its structure.", "The layer's values leave out spin–orbit coupling, which can narrow a gap by several tenths of an eV, and move its edges, where they have Au states.", "The shortest contact between the crystal's layers is O–O.", "The layer was relaxed with about 14 Å of vacuum between its images, keeping its symmetry, and wasn't tested for distortions or unstable vibrations. Its cell is converged to about 0.3% by its stress, with any steps made between relaxations in fixed cells.", "The space group and the ground state are the bulk crystal's, as are the sizes of the errors in the later notes, though their warnings about the method hold for the layer too.", "The remaining notes are on the crystal's structure and ground state.", "In our tests on compounds of Rh, Ir, Pd, Pt or Au with oxygen or a halogen, the gap in r²SCAN+rVV10 was typically 30 to 50% narrower than HSE06's, which may itself be too wide."], "caution": "Some of these results are doubtful; see the notes after them.", "values": {"exfoliation_energy_meV_per_Å2": 33.6, "exfoliation_energy_meV_per_atom": 118, "layer_band_gap_eV": 1.66, "layer_gap_is_direct": null, "layer_least_direct_gap_eV": 1.74, "layer_least_direct_gap_at": "Γ", "layer_ionisation_energy_eV": [8.69, 6.5], "layer_electron_affinity_eV": [7.02, 4.83], "layer_step_in_vacuum_level_eV": 2.19, "layer_magnetic_order": "none", "layer_thickness_between_outermost_nuclei_Å": 3.89, "layer_strain_when_freed_percent": {"least": -3.3, "greatest": -0.9}, "layer_spacing_in_the_crystal_Å": 4.13, "shortest_contact_between_layers_Å": 2.97}, "structure": {"free_layer": {"layer_group_in_its_standard_setting": "cm11", "cell": {"a": 6.085, "b": 8.834, "gamma": 110.15}, "columns": ["element", "x", "y", "height_Å"], "atoms": [["Au", 0.1939, 0.3164, 0.451], ["Au", 0.8776, 0.6836, 0.451], ["Se", 0.8561, 0.0, -0.789], ["Se", 0.4093, 0.6762, 1.531], ["Se", 0.7331, 0.3238, 1.531], ["O", 0.6769, 0.0, -1.943], ["O", 0.1175, 0.1572, -1.012], ["O", 0.9603, 0.8428, -1.012], ["O", 0.5406, 0.6418, 0.07], ["O", 0.8988, 0.3582, 0.07], ["O", 0.7789, 0.0, 0.778], ["O", 0.219, 0.7572, 0.874], ["O", 0.4618, 0.2428, 0.874], ["O", 0.2547, 0.4787, 1.943], ["O", 0.776, 0.5213, 1.943]], "relaxed_in": "r²SCAN+rVV10"}, "bulk_crystal": {"cell": {"a": 16.738, "b": 6.293, "c": 8.269}, "sites": [["Au", "8b", 0.1597, 0.0324, 0], ["Se", "4a", 0, 0.1351, 0.6558], ["Se", "8b", 0.1605, 0.4587, 0.3785], ["O", "4a", 0, 0.2349, 0.476], ["O", "4a", 0, 0.2897, 0.8111], ["O", "8b", 0.0793, 0.0362, 0.1783], ["O", "8b", 0.1533, 0.3461, 0.0219], ["O", "8b", 0.1698, 0.2776, 0.535], ["O", "8b", 0.2402, 0.0287, 0.8212]], "relaxed_in": "r²SCAN+rVV10", "starting_structure": "a measured one from the Crystallography Open Database"}}, "ground_state": {"method": "r²SCAN+rVV10", "program": "dft", "energy_above_hull_meV_per_atom": 8, "magnetic_order": "none"}, "notes_on_the_results": {"notes": ["The layer changes its shape when it's freed, with atoms moving by up to 0.7 Å.", "The layer's gap comes out indirect, with its valence top at k = (0, 0.5) and its conduction bottom at Γ, but by under 0.1 eV, too little for the method to settle.", "The layer's gap in HSE06 isn't given, since that is set up only for a layer with a gap of its own whose two faces' vacuum levels differ by under 0.5 eV.", "In the DFT code's r²SCAN+rVV10, with no dipole correction, the layer's gap is 1.77 eV with spin–orbit coupling and 1.70 eV without. Without the dipole correction, the field of the layer's images can move both these results, so neither can be set against the 1.66 eV that it has with that correction.", "The gap with spin–orbit coupling isn't given as a value, since its run lacks a dipole correction."]}, "run_times": {"this_property": ["r²SCAN+rVV10 single point, 3 runs (30 atoms, 4×4×4 k-mesh): 20 to 32 s each on 16 vCPUs, summing to 78 s.", "r²SCAN+rVV10 single point, 3 runs (15 atoms, cell with vacuum): from 27 s to 32 s (both of those: 16 k-points) on 4 vCPUs (AMD EPYC), summing to 87 s.", "r²SCAN+rVV10 relaxation in a fixed cell, 10 runs (15 atoms, 16 k-points, cell with vacuum): from 14 s (7 steps) to 28 s (9 steps) on 16 vCPUs, summing to 3.4 min.", "r²SCAN+rVV10 single point with band energies, 4 runs (15 atoms): from 19 s (12 k-points, bands at 32 k-points) to 31 s (16 k-points, bands at 60 k-points, cell with vacuum) on 16 vCPUs (AMD EPYC), summing to 1.7 min.", "r²SCAN+rVV10+SOC single point with band energies (15 atoms, 12 k-points, bands at 12 k-points, cell with vacuum): 42 s on 16 vCPUs (AMD EPYC).", "Together these used 2.0 vCPU-hours."]}}